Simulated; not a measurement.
{"formula": "CsAgYBr6", "space_group": "C2", "property": "magnetic ground state among collinear orders", "method": {"name": "r²SCAN+rVV10", "program": "dft", "known_error": "On insulators without a U in our tests, it told rightly whether a magnet has a net moment or is an antiferromagnet in 124 of 135, missed measured ordered moments by 0.4 μB on average, and gave an order to 9 of 22 that really have none. Its competing phases and elements may have used any of our builds. Put on one zero, their energies agreed within 0.13 meV per atom in nine of ten, but about one magnetic run in fifty ended in another state."}, "notes": ["The moments are spins alone, and a site's is that within a sphere whose radius is about 0.4 of its atom's shortest bond.", "A label such as Br1 counts that element's sites, in the structure's order.", "Without a U, the gap in r²SCAN+rVV10 of a compound with moments on an open d shell can be several times too narrow."], "caution": "Some of these results are doubtful; see the notes after them.", "structure": {"cell": {"a": 7.471, "b": 11.64, "c": 8.037, "beta": 95.36}, "sites": [["Cs", "2a", 0, 0, 0], ["Ag", "2b", 0, 0.3031, 0.5], ["Y", "2b", 0, 0.6541, 0.5], ["Br", "4c", 0.1256, 0.4645, 0.7021], ["Br", "4c", 0.1856, 0.787, 0.7354], ["Br", "4c", 0.1893, 0.1484, 0.6747]], "relaxed_in": "r²SCAN+rVV10", "starting_structure": "a calculated one from the Alexandria database"}, "values": {"magnetic_order": "antiferromagnetic", "kind_of_order_is_decided_in_this_method": true, "net_moment_μB_per_formula_unit": 0.0, "site_moments_μB": {"Ag": [0.32, -0.32], "Br1": [0.13, -0.13], "Br3": [0.11, -0.11]}, "list_of_orders": [{"order": "the ground state's order (spins opposed in half of the Ag–Ag pairs at 6.92 Å and none at 8.04 Å)", "energy_meV_per_magnetic_atom": -1.5}, {"order": "spins opposed in half of the Ag–Ag pairs at 6.92 Å and all at 8.04 Å", "energy_meV_per_magnetic_atom": -1.1}, {"order": "spins opposed in all of the Ag–Ag pairs at 6.92 Å and all at 8.04 Å", "energy_meV_per_magnetic_atom": -1.0}, {"order": "spins opposed in none of the Ag–Ag pairs at 6.92 Å and all at 8.04 Å", "energy_meV_per_magnetic_atom": -0.7}, {"order": "parallel spins", "energy_meV_per_magnetic_atom": 0}]}, "ground_state": {"method": "r²SCAN+rVV10", "program": "dft", "energy_above_hull_meV_per_atom": 81}, "notes_on_the_results": {"notes": ["By their coarse meshes of k-points, the list's energies can be several meV off.", "Spins are opposed in half of the Ag–Ag pairs at 6.92 Å and in all at 7.47 Å. The spins form alternating (110) layers, 6.3 Å apart. With its spins parallel, the net moment is 1.00 μB per formula unit, which counts the spin outside the spheres too.", "This is the lowest state found from seven collinear starts. The list's distances and energies, per Ag, are from rougher runs with fewer k-points, on the structure relaxed from parallel spins. With the full k-points, and relaxed only where that promised a gain, this state lies 1.5 meV per Ag below parallel spins. Relaxing this order promised next to no gain, so its structure is the one to which the parallel start relaxed. The list leaves out further states, from −0.3 up."]}}